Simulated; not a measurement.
{"material": "amorphous SiO₂/largely crystalline HfO₂ with an oxide layer of 75% Ga and 25% Eu", "family": "dipole layers between amorphous silica and largely crystalline hafnia", "design": {"dopant": "Eu", "codopant": "Ga", "share": 75}, "added_cations_1e14_per_cm2": {"Eu": 1.81, "Ga": 5.44}, "method": "Learned potentials made this structure. NEP89 quenched the two films, and PET-MAD relaxed them, and then, with every mass set to 25 u, melted the middle of the stack at 5000 K, held it at 3200 K for 4.5 ps, cooled it to 1400 K in 9 ps and then to 100 K, and relaxed it. r²SCAN in VASP at 420 eV (PAW, Γ point, dipole correction) then relaxed it for up to 12 steps, towards 0.12 eV/Å. Atoms tagged 0 stayed where the potentials put them, and those tagged 2 moved as one body. A threshold shift is the vacuum step of a blank, which is the same stack with a layer of HfO₂, less this stack's. The learned potential is poor for open 4f shells, so it melted Y in place of Eu, and only the DFT relaxation tells the two apart. There Eu is trivalent, with its 4f electrons held in the core, so their levels are left out of the gap. Our DFT code has no PAW file of Eu, Gd or Yb with 4f in the core, so VASP calculated these cells. The undoped ones are our DFT code's.", "check_against_measurements": "This method missed its check: for six elements, differences between mean shifts were 0.32 V off, where 0.25 was allowed and predicting no change gives 0.44. That supports a large change's direction, and not its size. The other quantities are unchecked. No measured shift was compared for Eu. No measured shift was compared for Ga.", "limits": "There is no silicon channel, gate metal or fixed charge, and the layer was put at the interface by hand. The potentials have no explicit long-range electrostatics. PET-MAD's energies favour large dipoles more than r²SCAN's do, so it probably exaggerates differences between layers. The slab's free faces can set its gap. The melt's height is fixed by an assumed volume for each oxide, which the added thickness mostly repeats.", "note": "This is one small glass. Its step scatters from glass to glass by 0.6 to 1.2 V, depending on the layer, so only the mean of many is a prediction. A state's shares are of its weight inside VASP's PAW spheres, and another division would give other shares.", "zero_of_the_shifts": "The blank only adds HfO₂ to HfO₂, which should shift nothing, yet its vacuum step lies 0.26 ± 0.05 V from that of the stack with no layer, for an unknown cause. So the zero of these shifts is unsure by about that much, and those from the blank were mostly more negative than the measured ones. This layer's mean shift is negative from the blank and positive from the stack with no layer, so the calculation doesn't show which way it moves a threshold.", "threshold_shift_of_all_cells_V": {"mean": -0.096, "standard_error": 0.076, "cells": 128, "mean_from_the_stack_with_no_layer": 0.169}, "r2SCAN": {"vacuum_step_hafnia_less_silica_eV": -2.415, "slab_gap_eV": 3.701, "highest_filled_state_shares": {"Si": 0.01, "O": 0.95, "Hf": 0.03, "Ga": 0.02, "Eu": 0.0}, "lowest_empty_state_shares": {"Si": 0.0, "O": 0.15, "Hf": 0.85, "Ga": 0.0, "Eu": 0.0}, "threshold_shift_V": 1.454, "largest_force_left_eV_per_angstrom": 0.154, "dopants": {"Eu": {"effective_coordination_number": 5.12, "oxygen_bond_angstrom": 2.307, "share_of_its_oxygens_on_Si": 0.27, "share_of_its_oxygens_on_Hf": 0.82}, "Ga": {"effective_coordination_number": 4.22, "oxygen_bond_angstrom": 1.897, "share_of_its_oxygens_on_Si": 0.29, "share_of_its_oxygens_on_Hf": 0.79}}, "Si_O_Si_bridges": 41, "oxygens_on_one_Si": 14, "O_O_bonds": 0}, "structure_from_the_learned_potentials": {"cell_angstrom": [10.5, 10.5, 29.0], "elements": "Si O Si O O Si Si O Si O O O O Si O Si O O O O Si O Si O O Si Si Si O O O O Si O O Si O O O Si O O O Si O Si O O O O O O O Si Si O O O O O O O Si Si Si O Si O O Si O O Hf Hf Hf Hf Hf O O O Hf Hf O Hf Hf O O O O O O Hf O O O O O O Hf Hf O Hf O O O O O O Hf O O O Hf O Hf O Hf Hf O O O O O Hf O Hf O O O O O Hf Hf O Hf Hf O O O O O O O O O O O O O Ga Ga O O O O Ga Eu Ga O Ga O Eu Ga O", "tags": "11110010100100000000010111100001010100101010001010110011000111111111001122212222211122112112121211111212111212122212112122121212122112212111212211111111111111111111", "positions_angstrom": [[7.806, 5.076, 9.05], [7.773, 4.218, 10.415], [4.241, 10.176, 13.122], [0.73, 9.733, 15.053], [0.617, 8.298, 5.877], [5.634, 7.336, 8.557], [6.604, 4.887, 13.935], [6.863, 6.361, 9.007], [10.492, 9.706, 16.467], [8.092, 10.269, 7.953], [0.619, 5.64, 6.012], [4.776, 8.09, 9.682], [3.835, 1.949, 5.387], [0.667, 4.243, 6.843], [4.625, 6.351, 7.731], [8.202, 0.136, 6.359], [4.425, 3.103, 7.628], [7.179, 9.641, 5.547], [0.771, 4.534, 8.441], [8.822, 2.155, 8.587], [4.677, 1.736, 8.466], [9.583, 4.832, 12.484], [8.435, 2.931, 7.22], [2.159, 8.949, 10.097], [8.826, 7.192, 11.526], [3.623, 8.517, 10.726], [8.491, 3.822, 11.837], [1.352, 7.004, 6.473], [7.817, 1.752, 6.236], [5.42, 7.312, 5.385], [9.778, 3.491, 6.52], [0.133, 0.214, 10.639], [3.579, 0.453, 6.03], [0.752, 6.269, 10.538], [2.006, 3.444, 6.41], [3.244, 3.714, 10.575], [9.753, 10.49, 5.878], [1.272, 7.04, 8.106], [4.135, 9.797, 11.544], [5.799, 8.831, 5.951], [9.33, 2.439, 11.619], [2.869, 7.014, 5.924], [1.966, 3.401, 11.495], [7.788, 0.97, 9.002], [6.238, 1.427, 8.79], [0.658, 9.84, 6.374], [9.198, 5.915, 9.104], [2.009, 0.063, 5.82], [2.908, 5.026, 9.571], [0.725, 9.852, 7.984], [8.006, 0.481, 10.495], [10.026, 8.412, 9.669], [3.978, 0.544, 7.608], [3.627, 3.347, 6.232], [4.071, 5.852, 12.502], [2.79, 5.845, 13.576], [5.976, 8.555, 7.544], [4.214, 4.76, 5.633], [7.401, 4.099, 7.743], [7.227, 3.781, 12.882], [4.027, 6.064, 17.824], [3.922, 2.363, 9.861], [9.761, 6.942, 10.245], [1.508, 5.751, 9.184], [9.286, 0.803, 11.457], [7.827, 5.824, 14.432], [0.68, 9.526, 9.599], [2.177, 7.476, 16.122], [4.566, 9.791, 5.469], [4.319, 6.324, 6.129], [8.948, 0.227, 12.903], [3.619, 7.215, 11.715], [6.988, 4.281, 22.083], [9.575, 2.528, 23.182], [4.325, 9.53, 23.174], [0.339, 6.512, 16.258], [9.577, 9.528, 23.179], [8.428, 0.782, 23.607], [5.579, 6.029, 21.598], [2.857, 6.03, 21.794], [1.741, 4.281, 22.085], [5.422, 5.976, 19.383], [4.308, 7.679, 19.684], [0.04, 2.582, 19.497], [9.574, 6.027, 23.181], [5.619, 4.284, 23.558], [1.576, 7.829, 19.857], [1.48, 4.27, 19.974], [0.368, 7.783, 23.548], [3.135, 9.17, 13.934], [9.399, 6.048, 17.704], [1.741, 7.781, 22.078], [1.112, 9.528, 17.731], [8.427, 4.281, 23.609], [1.439, 6.053, 17.985], [0.368, 4.276, 23.555], [0.484, 4.719, 15.515], [4.336, 4.305, 19.661], [2.879, 7.688, 18.161], [1.941, 0.774, 14.651], [6.406, 2.298, 17.679], [6.99, 7.776, 22.079], [9.43, 4.32, 19.544], [2.854, 2.533, 21.798], [6.357, 0.714, 19.85], [5.962, 4.016, 15.15], [6.825, 4.213, 19.797], [0.33, 2.523, 21.599], [5.481, 2.595, 19.456], [8.109, 6.027, 21.788], [6.824, 7.806, 19.917], [5.575, 2.539, 21.598], [6.991, 0.781, 22.08], [2.854, 9.532, 21.786], [0.16, 9.385, 19.562], [5.617, 0.782, 23.546], [8.934, 7.145, 13.488], [5.489, 9.365, 19.423], [8.428, 7.774, 23.607], [2.578, 1.092, 16.402], [8.104, 2.533, 21.793], [3.178, 7.785, 23.605], [8.887, 9.716, 18.806], [4.325, 2.532, 23.184], [3.727, 9.65, 18.353], [1.739, 0.781, 22.08], [9.668, 0.571, 16.698], [3.178, 0.779, 23.605], [3.47, 1.076, 13.438], [0.327, 9.532, 21.594], [5.619, 7.781, 23.551], [7.865, 0.665, 17.726], [8.143, 7.787, 18.227], [3.177, 4.284, 23.615], [4.326, 6.031, 23.184], [0.136, 5.92, 19.514], [5.577, 9.527, 21.591], [0.862, 2.913, 17.694], [8.874, 1.756, 19.068], [9.526, 7.598, 19.735], [0.334, 6.026, 21.601], [1.283, 0.744, 19.759], [0.368, 0.776, 23.553], [8.101, 9.528, 21.797], [6.929, 6.059, 17.986], [7.349, 0.978, 15.573], [3.657, 2.066, 18.754], [4.268, 4.517, 11.606], [5.756, 10.163, 13.574], [10.374, 3.047, 16.121], [7.512, 10.327, 14.03], [6.69, 9.339, 17.77], [8.569, 3.429, 16.685], [0.372, 7.065, 14.183], [5.478, 5.916, 13.317], [2.626, 0.641, 18.158], [1.019, 4.253, 13.198], [6.92, 2.726, 15.908], [0.669, 2.345, 14.555], [2.265, 7.587, 14.26], [9.638, 8.299, 16.655], [2.794, 4.143, 18.165], [8.102, 4.556, 18.216], [8.095, 8.632, 14.317]]}, "structure_after_r2SCAN": {"cell_angstrom": [10.5, 10.5, 29.0], "elements": "Si O Si O O Si Si O Si O O O O Si O Si O O O O Si O Si O O Si Si Si O O O O Si O O Si O O O Si O O O Si O Si O O O O O O O Si Si O O O O O O O Si Si Si O Si O O Si O O Hf Hf Hf Hf Hf O O O Hf Hf O Hf Hf O O O O O O Hf O O O O O O Hf Hf O Hf O O O O O O Hf O O O Hf O Hf O Hf Hf O O O O O Hf O Hf O O O O O Hf Hf O Hf Hf O O O O O O O O O O O O O Ga Ga O O O O Ga Eu Ga O Ga O Eu Ga O", "tags": "11110010100100000000010111100001010100101010001010110011000111111111001122212222211122112112121211111212111212122212112122121212122112212111212211111111111111111111", "positions_angstrom": [[7.793, 5.063, 9.045], [7.779, 4.156, 10.393], [4.442, 9.873, 13.117], [1.019, 8.991, 14.919], [0.617, 8.298, 5.877], [5.634, 7.336, 8.557], [6.608, 4.5, 13.972], [6.863, 6.361, 9.007], [10.698, 8.96, 16.315], [8.092, 10.269, 7.953], [0.619, 5.64, 6.012], [4.787, 8.068, 9.685], [3.835, 1.949, 5.387], [0.667, 4.243, 6.843], [4.625, 6.351, 7.731], [8.202, 0.136, 6.359], [4.425, 3.103, 7.628], [7.179, 9.641, 5.547], [0.771, 4.534, 8.441], [8.822, 2.155, 8.587], [4.677, 1.736, 8.466], [9.529, 4.673, 12.48], [8.435, 2.931, 7.22], [2.154, 8.8, 10.115], [8.866, 7.047, 11.556], [3.628, 8.39, 10.739], [8.471, 3.654, 11.781], [1.352, 7.004, 6.473], [7.817, 1.752, 6.236], [5.42, 7.312, 5.385], [9.778, 3.491, 6.52], [0.198, 0.146, 10.601], [3.579, 0.453, 6.03], [0.767, 6.222, 10.533], [2.006, 3.444, 6.41], [3.272, 3.668, 10.472], [9.753, 10.49, 5.878], [1.272, 7.04, 8.106], [4.101, 9.693, 11.546], [5.799, 8.831, 5.951], [9.412, 2.324, 11.618], [2.869, 7.014, 5.924], [1.979, 3.275, 11.324], [7.788, 0.97, 9.002], [6.238, 1.427, 8.79], [0.658, 9.84, 6.374], [9.197, 5.876, 9.097], [2.009, 0.063, 5.82], [2.936, 5.019, 9.527], [0.725, 9.852, 7.984], [8.033, 0.456, 10.487], [10.015, 8.364, 9.681], [3.978, 0.544, 7.608], [3.627, 3.347, 6.232], [4.122, 5.659, 12.488], [2.799, 5.6, 13.471], [5.976, 8.555, 7.544], [4.214, 4.76, 5.633], [7.401, 4.099, 7.743], [7.22, 3.496, 12.816], [4.313, 5.303, 17.649], [3.932, 2.298, 9.836], [9.771, 6.884, 10.244], [1.527, 5.743, 9.166], [9.354, 0.681, 11.416], [7.816, 5.444, 14.494], [0.707, 9.442, 9.574], [2.386, 6.855, 16.052], [4.566, 9.791, 5.469], [4.319, 6.324, 6.129], [9.073, 0.025, 12.836], [3.759, 7.076, 11.73], [7.276, 3.478, 21.903], [9.863, 1.724, 23.002], [4.613, 8.727, 22.995], [0.588, 5.799, 16.166], [9.866, 8.724, 22.999], [8.716, -0.022, 23.427], [5.867, 5.225, 21.419], [3.145, 5.226, 21.614], [2.029, 3.478, 21.906], [5.68, 5.186, 19.215], [4.59, 6.889, 19.537], [0.273, 1.811, 19.347], [9.862, 5.223, 23.001], [5.907, 3.48, 23.378], [1.841, 7.051, 19.703], [1.75, 3.473, 19.802], [0.657, 6.979, 23.368], [3.293, 8.864, 13.894], [9.679, 5.279, 17.589], [2.03, 6.978, 21.898], [1.309, 8.852, 17.592], [8.715, 3.478, 23.43], [1.724, 5.297, 17.842], [0.656, 3.473, 23.376], [0.756, 4.021, 15.444], [4.603, 3.515, 19.442], [3.158, 6.891, 18.025], [2.143, 0.199, 14.575], [6.65, 1.621, 17.565], [7.278, 6.972, 21.9], [9.691, 3.55, 19.449], [3.142, 1.729, 21.618], [6.633, -0.082, 19.66], [6.073, 3.475, 15.129], [7.082, 3.437, 19.688], [0.618, 1.72, 21.42], [5.717, 1.807, 19.322], [8.397, 5.223, 21.608], [7.097, 7.039, 19.763], [5.864, 1.735, 21.419], [7.28, -0.023, 21.9], [3.142, 8.728, 21.607], [0.393, 8.592, 19.402], [5.906, -0.021, 23.367], [9.015, 6.644, 13.472], [5.751, 8.575, 19.254], [8.716, 6.97, 23.427], [2.692, 0.502, 16.35], [8.392, 1.729, 21.613], [3.466, 6.981, 23.425], [9.127, 8.958, 18.66], [4.613, 1.729, 23.004], [3.987, 8.845, 18.18], [2.027, -0.023, 21.9], [9.812, -0.214, 16.47], [3.466, -0.024, 23.426], [3.766, 0.77, 13.617], [0.615, 8.728, 21.414], [5.907, 6.978, 23.371], [8.063, -0.088, 17.563], [8.402, 7.025, 18.091], [3.466, 3.48, 23.435], [4.615, 5.228, 23.004], [0.42, 5.128, 19.358], [5.865, 8.723, 21.412], [0.999, 2.19, 17.556], [9.125, 1.006, 18.843], [9.806, 6.82, 19.57], [0.622, 5.222, 21.421], [1.545, -0.038, 19.631], [0.656, -0.028, 23.374], [8.389, 8.724, 21.618], [7.206, 5.289, 17.868], [7.489, 0.398, 15.497], [3.928, 1.218, 18.652], [4.326, 4.392, 11.509], [5.976, 9.667, 13.421], [10.555, 2.349, 15.958], [7.729, 9.871, 13.917], [6.938, 8.555, 17.616], [8.776, 2.79, 16.503], [0.43, 6.432, 14.165], [5.462, 5.548, 13.421], [2.852, -0.178, 18.038], [1.022, 3.912, 13.094], [7.093, 2.155, 15.8], [0.805, 1.685, 14.382], [2.264, 7.318, 14.244], [9.883, 7.541, 16.548], [3.049, 3.312, 17.884], [8.359, 3.78, 18.119], [8.403, 8.244, 14.298]]}, "run_times": ["melt and quench of 2 cells with the learned potential PET-MAD, 64 runs (164 atoms): 3,142 to 5,667 s each on 4 vCPUs (AMD EPYC).", "r²SCAN relaxation in VASP, 128 runs (164 atoms): 1,102 to 7,473 s each on 16 vCPUs (AMD EPYC, Intel Xeon).", "HSE06 single point in VASP, 4 runs (164 atoms): 1,458 to 1,995 s each on 16 vCPUs (AMD EPYC, Intel Xeon)."]}